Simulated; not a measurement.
{"formula": "Cs2LiPuBr6", "space_group": "P-3m1", "property": "relaxed structure and formation energy", "method": {"name": "r²SCAN+rVV10", "program": "dft", "known_error": "On compounds of Pa to Cm in our tests, with or without rVV10, it missed over 50 measured formation enthalpies by 0.07 to 0.08 eV per atom and 147 volumes by 2.2% on average."}, "notes": ["A learned potential took the relaxation's first steps, and DFT finished it. No distortion of lower symmetry was looked for, except any that an order of spins or orbitals brings, so the crystal may be unstable against one.", "The values with spin–orbit coupling rest on a further run, with no atom moved and the spins started along c. All the others leave it out. With Pa to Cm we haven't tested the coupling's effect on the formation energy against measurement, and it can differ much between functionals and between programs.", "The hull is built from a list of measured and predicted phases of these elements, in the same method. Most of those were relaxed by a learned potential and then loosely by DFT, which in a few left the potential's cell as it was.", "In our tests the cohesive energies of Th to Cm missed by up to 1 eV per atom.", "The density takes Pu's mass number as 244.", "The formation energy is relative to bcc Cs, bcc Li, distorted δ-Pu (not its usual form, antiferromagnetic in r²SCAN+rVV10, unlike the real metal) and solid Br₂.", "A partly filled 5f shell has several states in r²SCAN, and a calculation can end in one that is up to 0.1 eV per atom above the lowest, with another gap and another ranking of the magnetic orders.", "The moments on plutonium are the spins alone, without the orbital moment, which opposes the spin and is usually as large or larger. The real moments on plutonium, and their order, may be quite different, or they may vanish. With five 5f electrons plutonium's real moment is about 1 μB at most, and with six it is zero, so a larger spin here doesn't mean a larger real moment.", "Plutonium has no stable isotope, so this crystal is radioactive.", "Its gap is called direct or indirect in the zone of the magnetic cell, which is twice as large as the crystal's primitive cell and folds its bands. r²SCAN puts the filled 5f levels of plutonium too high and the empty ones too low, so the real gap may be much wider than r²SCAN's, as it was by 1.5 to 2 eV in our tests of three dioxides.", "With spin–orbit coupling a gap in r²SCAN+rVV10 is usually too narrow, so it needn't be nearer the real one than the gap without.", "r²SCAN+rVV10 can choose the wrong magnetic order, or give one to a crystal that really has none."], "structure": {"cell": {"a": 7.679, "c": 6.735}, "sites": [["Cs", "2d", "1/3", "2/3", 0.2382], ["Li", "1a", 0, 0, 0], ["Pu", "1b", 0, 0, 0.5], ["Br", "6i", 0.168, 0.832, 0.7618]], "relaxed_in": "r²SCAN+rVV10", "before_relaxation": {"source": "a calculated one from the Alexandria database", "space_group": "P-3m1", "cell": {"a": 7.922, "c": 6.928}, "sites": [["Cs", "2d", "1/3", "2/3", 0.2301], ["Li", "1a", 0, 0, 0], ["Pu", "1b", 0, 0, 0.5], ["Br", "6i", 0.163, 0.837, 0.7583]]}}, "values": {"formation_energy_eV_per_atom": -1.982, "energy_above_hull_meV_per_atom": 11, "cohesive_energy_eV_per_atom": 3.56, "band_gap_eV": 1.04, "gap_is_direct": true, "least_direct_gap_eV": 1.04, "density_g_per_cm3": 4.81, "volume_Å3_per_atom": 34.39, "magnetic_order": "antiferromagnetic", "kind_of_order_is_decided_in_this_method": true, "net_moment_μB_per_formula_unit": 0.0, "formation_energy_with_spin_orbit_eV_per_atom": -1.968, "band_gap_with_spin_orbit_eV": 0.92, "dimensions_of_bonding": 3, "is_polar": false, "nearest_neighbours_Å": {"Li–Br": 2.75, "Pu–Br": 2.85, "Cs–Br": 3.84}, "neighbours": {"Cs": "12 Br (6 at 3.84, 3 at 3.89 and 3 at 4.16 Å) [CsBr₁₂ anticuboctahedron]", "Li": "6 Br at 2.75 Å [LiBr₆ octahedron]", "Pu": "6 Br at 2.85 Å [PuBr₆ octahedron, angles 86 to 94°]", "Br": "1 Li at 2.75 Å, 1 Pu at 2.85 Å and 4 Cs (2 at 3.84, 1 at 3.89 and 1 at 4.16 Å)"}, "shortest_distances_of_other_pairs_Å": {"Li–Pu": 3.37}, "lowest_mixture_of_other_formulas": [{"formula": "Cs3PuBr6", "space_group": "P2_1/c", "share_of_atoms": 0.6, "formation_energy_eV_per_atom": -2.055, "structure_is_by_analogy": true}, {"formula": "LiBr", "space_group": "Fm-3m", "share_of_atoms": 0.2, "formation_energy_eV_per_atom": -1.736, "structure_is_from": "the Materials Project"}, {"formula": "CsPu2Br7", "space_group": "Pnma", "share_of_atoms": 0.2, "formation_energy_eV_per_atom": -1.999, "structure_is_by_analogy": true}], "energy_above_that_mixture_meV_per_atom": -2}, "notes_on_the_results": {"notes": ["Through its 6 Br, Li shares faces with 2 Pu. Through its 6 Br, Pu shares faces with 2 Li. That count leaves out Cs.", "The crystal lies 11 meV per atom above another structure of this formula, one built by analogy with a form of Cs₂LiCeBr₆, in space group Fm-3m. That structure has a formation energy of −1.993 eV per atom and 34.0 Å³ per atom, and is listed with 10 atoms in its primitive cell. On its own mesh of k-points, that structure's gap is 1.1 eV in r²SCAN+rVV10 (a full calculation may find another magnetic order, and a gap that differs by about 1 eV)."]}, "run_times": {"relaxation_and_ground_state": ["The learned potential PET-OMat, first guess at the structure, which DFT may not use (10 atoms): 7 s on 4 vCPUs (Intel Xeon).", "r²SCAN+rVV10 single point, 3 runs (10 atoms, spin-polarised): from 36 s (72 k-points, light settings) to 46 s (36 k-points) on 4 vCPUs, summing to 2.0 min.", "r²SCAN+rVV10 single point, 6 runs (spin-polarised): from 18 s (20 atoms, 36 k-points, light settings) to 3.2 min (20 atoms, 72 k-points) on 16 vCPUs (Intel Xeon), summing to 6.7 min.", "r²SCAN+rVV10 relaxation, 2 runs (spin-polarised): 2.1 min (10 atoms, 80 k-points, 10 steps) and 2.3 min (20 atoms, 18 k-points, 4 steps) on 16 vCPUs (Intel Xeon).", "r²SCAN+rVV10 single point with band energies, 3 runs (20 atoms, spin-polarised): from 3.2 min (72 k-points, bands at 50 k-points) to 5.0 min (72 k-points, bands at 48 k-points) on 16 vCPUs (Intel Xeon), summing to 12 min.", "r²SCAN+rVV10+SOC single point with band energies, 2 runs (20 atoms, 16 k-points): 5.6 min (bands at 10 k-points) and 42 min (with a search for the band edges over many further k-points) on 16 vCPUs (Intel Xeon).", "Together these used 19 vCPU-hours."]}}